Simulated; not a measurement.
{"material": "amorphous SiO₂/largely crystalline HfO₂ with an oxide layer of 50% B and 50% Sr", "family": "dipole layers between amorphous silica and largely crystalline hafnia", "design": {"dopant": "B", "codopant": "Sr", "share": 50}, "added_cations_1e14_per_cm2": {"B": 3.63, "Sr": 3.63}, "method": "Learned potentials made this structure. NEP89 quenched the two films, and PET-MAD relaxed them, and then, with every mass set to 25 u, melted the middle of the stack at 5000 K, held it at 3200 K for 4.5 ps, cooled it to 1400 K in 9 ps and then to 100 K, and relaxed it. r²SCAN at 500 eV (PAW, Γ point, dipole correction) then relaxed it for up to 12 steps, towards 0.12 eV/Å. Atoms tagged 0 stayed where the potentials put them, and those tagged 2 moved as one body. The undoped stacks' and crystalline oxides' values were calculated beforehand in the DFT code, with the same PAW files. A threshold shift is the vacuum step of a blank, which is the same stack with a layer of HfO₂, less this stack's.", "check_against_measurements": "This method missed its check: for six elements, differences between mean shifts were 0.32 V off, where 0.25 was allowed and predicting no change gives 0.44. That supports a large change's direction, and not its size. The other quantities are unchecked. No measured shift was compared for B. Measured with Sr alone, in other stacks: the most negative of five caps of unknown dose (Kirsch et al., Applied Physics Letters, 2008), whose shifts were 0.25 to 0.6 V in size (Sivasubramani et al., VLSI Symposium 2007).", "limits": "There is no silicon channel, gate metal or fixed charge, and the layer was put at the interface by hand. The potentials have no explicit long-range electrostatics. PET-MAD's energies favour large dipoles more than r²SCAN's do, so it probably exaggerates differences between layers. The slab's free faces can set its gap. The melt's height is fixed by an assumed volume for each oxide, which the added thickness mostly repeats.", "note": "This is one small glass. Its step scatters from glass to glass by 0.6 to 1.2 V, depending on the layer, so only the mean of many is a prediction. A state's shares are as the DFT code divides it among the atoms, and another division would give other shares.", "zero_of_the_shifts": "The blank only adds HfO₂ to HfO₂, which should shift nothing, yet its vacuum step lies 0.26 ± 0.05 V from that of the stack with no layer, for an unknown cause. So the zero of these shifts is unsure by about that much, and those from the blank were mostly more negative than the measured ones.", "threshold_shift_of_all_cells_V": {"mean": -0.779, "standard_error": 0.09, "cells": 127, "mean_from_the_stack_with_no_layer": -0.516}, "r2SCAN": {"vacuum_step_hafnia_less_silica_eV": -0.027, "slab_gap_eV": 3.925, "highest_filled_state_shares": {"O": 0.94, "Si": 0.0, "Hf": 0.02, "Sr": 0.02, "B": 0.02}, "lowest_empty_state_shares": {"O": 0.72, "Si": 0.22, "Hf": 0.0, "Sr": 0.05, "B": 0.01}, "threshold_shift_V": -1.669, "largest_force_left_eV_per_angstrom": 0.306, "dopants": {"B": {"effective_coordination_number": 3.05, "oxygen_bond_angstrom": 1.402, "share_of_its_oxygens_on_Si": 0.09, "share_of_its_oxygens_on_Hf": 0.73}, "Sr": {"effective_coordination_number": 4.47, "oxygen_bond_angstrom": 2.482, "share_of_its_oxygens_on_Si": 0.19, "share_of_its_oxygens_on_Hf": 0.69}}, "Si_O_Si_bridges": 47, "oxygens_on_one_Si": 2, "O_O_bonds": 0}, "structure_from_the_learned_potentials": {"cell_angstrom": [10.5, 10.5, 29.0], "elements": "O O O O O Si Si O O O O O O O Si O O Si O O O Si Si Si Si O O Si O O O Si O Si O O O O O O O Si O O O Si O Si O O Si Si O O Si O Si O O Si Si O O O Si O Si O O Si O Si O O O O Hf Hf O Hf Hf O O O O O O O O Hf O O Hf Hf O Hf O Hf Hf O O O Hf O Hf Hf O Hf O Hf O O O O Hf O Hf Hf O Hf O Hf O Hf O O O O O O O O O O O O O O O Hf Hf Hf O O O Sr O O B O O B Sr O O O O B Sr Sr O B", "tags": "000100001100000111100001011101001111100100100110101111101101001110011110211212212211111222212122211111211222112122121222111211122212112221212112111111111111111111", "positions_angstrom": [[8.595, 2.858, 5.292], [7.49, 2.323, 7.603], [4.572, 2.184, 7.887], [4.346, 6.322, 12.216], [8.938, 7.068, 8.544], [7.246, 3.088, 6.194], [4.482, 1.883, 6.298], [7.182, 4.684, 6.476], [7.926, 2.93, 11.731], [4.516, 0.053, 9.682], [0.291, 10.341, 7.957], [3.583, 8.041, 5.841], [9.866, 8.601, 6.251], [5.073, 6.066, 6.405], [10.054, 2.414, 5.895], [9.933, 4.817, 11.666], [1.881, 5.367, 12.208], [4.802, 1.621, 9.395], [3.78, 2.277, 10.499], [5.875, 2.416, 5.614], [7.478, 7.368, 6.442], [3.532, 6.531, 6.445], [8.811, 2.454, 8.525], [4.546, 7.915, 11.869], [6.568, 6.095, 6.979], [8.89, 3.752, 9.453], [2.057, 9.358, 10.33], [4.057, 2.177, 12.094], [2.935, 6.519, 7.965], [3.412, 4.958, 10.09], [10.207, 0.818, 5.557], [3.209, 9.513, 6.428], [3.759, 3.727, 12.593], [0.725, 8.998, 11.194], [1.008, 9.891, 12.553], [10.19, 1.095, 18.052], [9.001, 1.15, 9.45], [2.65, 5.409, 5.631], [6.499, 6.269, 8.6], [6.304, 1.906, 9.948], [4.184, 0.282, 6.053], [2.167, 3.931, 6.172], [0.99, 5.677, 9.694], [8.343, 9.506, 8.07], [10.048, 2.59, 7.505], [7.673, 6.797, 9.621], [5.596, 1.83, 12.442], [9.527, 10.202, 8.967], [7.723, 5.601, 10.744], [0.786, 3.398, 5.469], [3.4, 5.091, 11.709], [2.521, 10.046, 13.178], [9.958, 9.475, 10.335], [4.284, 8.084, 10.278], [0.629, 5.846, 11.275], [2.064, 4.099, 7.806], [3.484, 9.316, 9.571], [3.446, 8.805, 12.695], [1.741, 9.798, 5.833], [8.58, 4.238, 10.949], [8.673, 8.107, 7.275], [3.147, 9.31, 8.031], [0.485, 7.435, 11.538], [5.914, 8.495, 12.465], [7.442, 8.946, 11.937], [3.262, 2.797, 5.767], [2.335, 5.307, 8.877], [7.44, 8.161, 10.461], [7.409, 0.116, 11.655], [6.901, 1.637, 11.452], [8.512, 8.531, 12.997], [0.245, 10.005, 6.367], [3.868, 2.752, 23.641], [5.012, 2.756, 20.076], [7.831, 6.127, 19.153], [1.426, 2.752, 23.701], [9.016, 1.191, 19.619], [2.576, 4.501, 23.276], [9.076, 8.001, 21.687], [0.987, 9.835, 18.256], [10.487, 6.25, 22.177], [9.117, 9.756, 23.637], [4.926, 6.296, 19.99], [0.351, 5.339, 15.962], [2.486, 8.504, 17.651], [4.992, 9.777, 20.003], [1.129, 7.822, 15.336], [9.116, 2.755, 23.64], [6.675, 2.753, 23.694], [2.575, 1.001, 23.275], [6.356, 1.004, 21.876], [6.685, 6.844, 16.22], [7.822, 4.503, 23.268], [3.57, 4.636, 19.454], [1.426, 9.749, 23.7], [10.489, 2.753, 22.171], [9.078, 1.009, 21.683], [1.137, 2.733, 18.266], [3.539, 1.04, 19.588], [4.881, 1.121, 18.093], [2.459, 6.407, 19.208], [7.065, 2.046, 16.251], [2.575, 8.0, 23.277], [10.456, 7.916, 18.003], [1.647, 6.586, 17.17], [5.237, 6.253, 22.167], [6.351, 4.504, 21.877], [7.822, 8.002, 23.269], [0.512, 9.936, 16.178], [6.21, 2.655, 18.457], [3.828, 1.004, 21.689], [2.391, 9.873, 14.773], [6.675, 6.254, 23.693], [3.868, 9.756, 23.647], [9.161, 7.82, 19.504], [3.827, 8.007, 21.69], [3.578, 8.057, 19.491], [7.825, 1.004, 23.267], [1.104, 1.002, 21.885], [10.491, 9.751, 22.17], [10.041, 9.764, 19.95], [9.024, 4.529, 19.504], [10.063, 4.108, 17.838], [5.238, 2.753, 22.168], [3.259, 6.298, 16.099], [5.032, 8.007, 18.002], [10.339, 2.797, 20.034], [1.102, 4.504, 21.89], [1.428, 6.25, 23.708], [3.871, 6.253, 23.644], [7.656, 8.642, 18.516], [6.676, 9.754, 23.695], [5.08, 4.471, 18.069], [2.384, 9.762, 19.847], [9.073, 4.509, 21.684], [3.824, 4.507, 21.687], [9.117, 6.252, 23.648], [7.343, 0.823, 18.67], [1.104, 7.997, 21.888], [6.089, 9.819, 18.243], [5.237, 9.754, 22.171], [6.197, 6.242, 17.975], [6.168, 10.245, 16.23], [6.353, 8.004, 21.878], [8.248, 0.167, 15.236], [8.845, 8.057, 15.395], [0.821, 2.973, 16.148], [3.096, 1.064, 12.834], [7.909, 3.222, 16.385], [7.776, 2.949, 19.776], [2.306, 4.387, 17.792], [10.322, 4.088, 16.368], [4.593, 8.155, 15.549], [10.207, 6.132, 20.102], [2.208, 1.014, 17.994], [2.524, 2.829, 19.795], [7.465, 4.019, 17.397], [7.179, 0.624, 15.862], [2.612, 4.27, 15.253], [10.196, 1.296, 14.909], [9.046, 3.468, 15.682], [1.336, 9.123, 15.464]]}, "structure_after_r2SCAN": {"cell_angstrom": [10.5, 10.5, 29.0], "elements": "O O O O O Si Si O O O O O O O Si O O Si O O O Si Si Si Si O O Si O O O Si O Si O O O O O O O Si O O O Si O Si O O Si Si O O Si O Si O O Si Si O O O Si O Si O O Si O Si O O O O Hf Hf O Hf Hf O O O O O O O O Hf O O Hf Hf O Hf O Hf Hf O O O Hf O Hf Hf O Hf O Hf O O O O Hf O Hf Hf O Hf O Hf O Hf O O O O O O O O O O O O O O O Hf Hf Hf O O O Sr O O B O O B Sr O O O O B Sr Sr O B", "tags": "000100001100000111100001011101001111100100100110101111101101001110011110211212212211111222212122211111211222112122121222111211122212112221212112111111111111111111", "positions_angstrom": [[8.595, 2.858, 5.292], [7.49, 2.323, 7.603], [4.572, 2.184, 7.887], [4.259, 6.48, 12.243], [8.938, 7.068, 8.544], [7.246, 3.088, 6.194], [4.482, 1.883, 6.298], [7.182, 4.684, 6.476], [7.893, 2.952, 11.708], [4.3, 0.173, 9.766], [0.291, 10.341, 7.957], [3.583, 8.041, 5.841], [9.866, 8.601, 6.251], [5.073, 6.066, 6.405], [10.054, 2.414, 5.895], [9.93, 4.756, 11.652], [1.851, 5.4, 12.182], [4.776, 1.676, 9.408], [3.84, 2.518, 10.428], [5.875, 2.416, 5.614], [7.478, 7.368, 6.442], [3.532, 6.531, 6.445], [8.811, 2.454, 8.525], [4.535, 8.047, 11.872], [6.568, 6.095, 6.979], [8.85, 3.767, 9.428], [1.986, 9.167, 10.257], [4.046, 2.345, 12.025], [2.935, 6.519, 7.965], [3.419, 5.082, 10.096], [10.207, 0.818, 5.557], [3.209, 9.513, 6.428], [3.821, 3.876, 12.574], [0.664, 8.948, 11.173], [0.986, 9.948, 12.42], [9.867, 1.876, 17.719], [9.022, 1.156, 9.444], [2.65, 5.409, 5.631], [6.499, 6.269, 8.6], [6.298, 1.863, 9.933], [4.184, 0.282, 6.053], [2.167, 3.931, 6.172], [0.965, 5.651, 9.672], [8.343, 9.506, 8.07], [10.048, 2.59, 7.505], [7.663, 6.818, 9.621], [5.545, 1.894, 12.411], [9.527, 10.202, 8.967], [7.744, 5.632, 10.742], [0.786, 3.398, 5.469], [3.384, 5.213, 11.718], [2.464, 10.264, 13.024], [9.91, 9.442, 10.311], [4.343, 8.178, 10.27], [0.593, 5.825, 11.256], [2.064, 4.099, 7.806], [3.432, 9.329, 9.58], [3.47, 9.034, 12.645], [1.741, 9.798, 5.833], [8.555, 4.242, 10.934], [8.673, 8.107, 7.275], [3.147, 9.31, 8.031], [0.378, 7.4, 11.532], [5.921, 8.557, 12.488], [7.425, 8.997, 11.899], [3.262, 2.797, 5.767], [2.335, 5.307, 8.877], [7.384, 8.182, 10.433], [7.368, 0.138, 11.603], [6.868, 1.656, 11.465], [8.558, 8.6, 12.892], [0.245, 10.005, 6.367], [3.574, 3.561, 23.358], [4.716, 3.559, 19.789], [7.546, 6.94, 18.83], [1.132, 3.561, 23.418], [8.71, 1.978, 19.325], [2.282, 5.31, 22.993], [8.782, 8.81, 21.404], [0.716, 10.619, 17.966], [10.193, 7.059, 21.894], [8.822, 10.565, 23.354], [4.666, 7.043, 19.688], [-0.221, 6.275, 15.889], [2.225, 9.26, 17.388], [4.71, 10.6, 19.684], [0.851, 8.488, 15.174], [8.822, 3.564, 23.357], [6.38, 3.562, 23.411], [2.28, 1.81, 22.992], [6.061, 1.812, 21.593], [6.391, 7.49, 15.96], [7.528, 5.312, 22.985], [3.236, 5.444, 19.254], [1.132, 10.558, 23.417], [10.195, 3.562, 21.888], [8.784, 1.818, 21.4], [0.786, 3.527, 18.033], [3.249, 1.845, 19.298], [4.557, 1.952, 17.758], [2.182, 7.228, 19.005], [6.684, 2.902, 15.942], [2.281, 8.809, 22.994], [10.17, 8.746, 17.735], [1.386, 7.322, 16.896], [4.943, 7.062, 21.884], [6.057, 5.312, 21.594], [7.528, 8.811, 22.986], [0.407, 10.722, 15.866], [5.916, 3.434, 18.187], [3.534, 1.812, 21.406], [2.374, 10.28, 14.622], [6.381, 7.063, 23.41], [3.574, 10.564, 23.364], [8.874, 8.649, 19.227], [3.532, 8.816, 21.407], [3.32, 8.876, 19.192], [7.531, 1.812, 22.984], [0.81, 1.811, 21.602], [10.196, 10.56, 21.887], [9.769, 10.587, 19.668], [8.719, 5.357, 19.278], [9.663, 4.808, 17.613], [4.944, 3.562, 21.885], [3.023, 6.94, 15.873], [4.803, 8.769, 17.715], [10.026, 3.567, 19.768], [0.808, 5.313, 21.607], [1.134, 7.06, 23.425], [3.577, 7.062, 23.361], [7.401, 9.523, 18.275], [6.382, 10.563, 23.412], [4.626, 5.19, 17.72], [2.102, 10.572, 19.54], [8.779, 5.318, 21.402], [3.53, 5.316, 21.404], [8.822, 7.061, 23.365], [7.022, 1.645, 18.387], [0.809, 8.806, 21.605], [5.814, 10.618, 17.903], [4.943, 10.563, 21.888], [5.88, 6.921, 17.704], [5.93, 11.056, 15.904], [6.059, 8.813, 21.595], [7.816, 1.214, 14.589], [8.774, 8.208, 15.262], [0.566, 3.942, 15.902], [2.992, 1.247, 12.584], [7.528, 4.065, 16.079], [7.475, 3.765, 19.475], [1.899, 5.241, 17.645], [9.971, 4.929, 16.159], [4.448, 8.795, 15.258], [9.915, 6.945, 19.814], [1.904, 1.855, 17.703], [2.208, 3.62, 19.537], [7.026, 4.879, 17.062], [6.834, 1.497, 15.412], [3.068, 4.666, 15.654], [9.91, 2.133, 14.825], [8.705, 4.282, 15.44], [1.179, 9.771, 15.278]]}, "run_times": ["melt and quench of 2 cells with the learned potential PET-MAD, 64 runs (162 atoms): 2,868 to 6,389 s each on 4 vCPUs (AMD EPYC).", "r²SCAN relaxation, 128 runs (162 atoms): 114 to 1,656 s each on 16 vCPUs (AMD EPYC, Intel Xeon).", "HSE06 single point, 4 runs (162 atoms): 556 to 766 s each on 16 vCPUs (AMD EPYC, Intel Xeon)."]}